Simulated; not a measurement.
{"defect": "interstitial In", "place": "0.7 Å into the amorphous In₃GaZn₂O₈ from interface 1, amorphous In₃GaZn₂O₈ under amorphous HfO₂", "stack": "amorphous HfO₂ on amorphous In₃GaZn₂O₈", "series": ["interstitial In in a stack of amorphous HfO₂ on amorphous In₃GaZn₂O₈, by its depth at interface 1, amorphous In₃GaZn₂O₈ under amorphous HfO₂"], "model": "The clean cell has 260 atoms and is 11.0 × 11.0 Å in the plane. It repeats 14 Å of amorphous In₃GaZn₂O₈ and 12 Å of amorphous HfO₂, with no vacuum. The periodic stack has 14 Å of amorphous In₃GaZn₂O₈ and 12 Å of amorphous HfO₂, with two abrupt interfaces and no hydrogen. Both glasses were melted and quenched together, with walls to keep their cations from mixing, on the learned potential NEP89, and then annealed on the learned potential PET-MAD, while a restraint kept the layers from polarising along the normal. This one was chosen from 8 that r²SCAN relaxed, by their energies, gaps, built-in fields and odd coordinations. It was quenched as InGaZnO₄, and In then replaced half of the Ga, evenly in depth and on the sites with more neighbours. r²SCAN aged it by keeping whichever of 812 local disturbances lowered it, and relaxed its atoms and its period at a fixed area. The glass rearranged on that replacement, with atoms moving by up to 2.3 Å, so a site may have other neighbours than in the InGaZnO₄ stack. The disorder of so small a cell leaves a built-in field of about 0.4 V/nm in the amorphous In₃GaZn₂O₈, in r²SCAN. It is one model of many possible local structures.", "method": "Plane-wave PAW DFT in our DFT code, with waves that fade out about a cutoff of 510 eV and end at 561, the one k-point (¼, ¼, ¼) and 0.01 eV of Gaussian smearing. The meta-GGA r²SCAN and the screened hybrid HSE06 each relaxed all the atoms, at a fixed lattice. The learned potential PET-MAD, which knows no charge, relaxed 76 starts near this site and proposed 26 forms. Rough neutral single points, and then the relaxed states' orbitals, suggested which charges could be stable with the Fermi level between about -0.3 and 2.4 eV on HSE06's scale below. No charge past ±4 was tried, nor past ±2 in a cell that differs from the clean one only by an O atom or an added H. r²SCAN relaxed the likeliest forms, and some that were built by rule, with the charge +3, +2, +1 or 0. In each charge that it held, it also relaxed any new form among the lowest two that another learned potential found from those forms and 32 or more distortions. That search had two rounds, whose starts and forms are counted together, repeats included. The second had more and other distortions, and handed up to twice as many forms to r²SCAN. HSE06 relaxed the lowest of them and further starts, with the charge +3, +2 or +1. Each charge's lowest state was then solved again, in every functional, with a free spin and a search for lower electronic states. A charge counts only if it stays at the defect. Its periodic images are removed by this study's own solution of Komsa and Pasquarello's model, with a Gaussian charge and a fitted dipole between layers of calculated permittivity, lined up at the far atoms. As a check, HSE06 relaxed each state again in a cell of twice the area, without that search. A layer's band edges are calculated apart, in the same functional on a k-mesh, and lined up by the potential at its inner atoms. They are the bulk material's, and lack a thin layer's confinement, though a monolayer's are those of the lone sheet. A crystal's have r²SCAN's shift from spin–orbit coupling, which nothing else has, and a glass's lie in the tails of its bands. No energy has vibrations or temperature.", "known_errors": "Against 10 measured levels of dangling bonds at Si and SiC under SiO₂, HSE06 was 0.58 eV off on average (28% of the gap). That failed our check, as it did no better between like cases than predicting no change. On Si its +1/0 levels were on average 0.31 eV too low (28%), and its 0/−1 levels 0.13 eV too high (12%). On SiC those of a C adatom over a second-layer C, which may not be the measured centre, were 2.01 eV too high (62%). Against 46 measured levels of main-group defects in bulk crystals, placed in the middle of such stacks' channels, HSE06 gave a value for 43, and was 0.13 eV off on average (7% of the gap). That missed our marks, but beat predicting no change between like cases. Against 24 measured levels of transition metals placed likewise, HSE06 was 0.18 eV off on average (13% of the gap). That passed our check. Against 9 measured levels in insulators, which are less surely assigned, HSE06 gave a value for 7, and was 0.54 eV off on average (8% of the insulator's calculated gap), mostly too low. That missed our marks, but beat predicting no change between like cases. Against 36 measured valence offsets at insulators, HSE06 was 0.73 eV off on average (36% of their size), mostly too low. That missed our marks, but beat predicting no change between like cases. HSE06's isotropic hyperfine couplings were a median of 22% from 9 measured ones. That missed our marks, but beat predicting no change between like cases. A 4×4 k-mesh moved r²SCAN's formation energies of seven defects by up to 0.03 eV (about 1%) in a stack on Si that is 12 Å wide, and a Si vacancy's by 0.18 eV (about 5%) in one of 11 Å. The search for forms had one round unless the method says two, and it can miss a lower one, above all in a glass. After one round, a harder search put some charge over 0.1 eV lower in r²SCAN in 18 of 70 random defects, by 0.55 eV on average (19% of those formation energies) and up to 1.3. After two, a third round did so in 8 of 50 others, by 0.47 eV on average (23% of those formation energies) and up to 1.0. A state with fewer than two unpaired electrons had our DFT code's light search for lower electronic states, and its standard one lowered none of 180 such states. In 139 defects, VASP's r²SCAN levels on the same structures differed by 0.02 eV on average (0.8% of the first layer's HSE06 gap).", "notes": ["In charge +3 the atoms ended in different forms in HSE06 and r²SCAN, so part of their difference is one of structure.", "A level within about 1 eV of an edge of amorphous In₃GaZn₂O₈ may be that of a carrier which the glass traps by itself, beside the defect.", "At a level outside the gap of amorphous In₃GaZn₂O₈, one of the two charges would in time give its carrier to those bands. It stays at the defect here, since this thin cell's gap is wider or its own atoms hold it."], "conventions": "Edges, levels and orbitals count from each functional's own valence edge of amorphous In₃GaZn₂O₈, where that layer comes nearest to the defect. A formation energy has the Fermi level there, and exchanges atoms with tetragonal In. A solid element has its r²SCAN structure, a dense k-mesh, and no spin unless it's Cr, Mn, Fe, Co or Ni. A hybrid's energy for a metal is a doubtful zero, as the program often warned there of an unstable state, and its search lowered Co and Ni by 0.1 to 0.3 eV an atom. Atoms keep their numbers in the clean stack. The near atoms' places count from the defect's centre, with z across the layers. Each is at its periodic image nearest that, so a bond may cross the cell's edge. An IAO charge is an atom's charge in our DFT code's intrinsic atomic orbitals. A distortion includes any shift of whole layers against each other, which so small a cell can exaggerate.", "band_edges_eV": {"HSE06": {"amorphous In₃GaZn₂O₈": {"valence": 0.0, "conduction": 2.26}, "amorphous HfO₂": {"valence": -0.39, "conduction": 5.17}}, "HISS": {"amorphous In₃GaZn₂O₈": {"valence": 0.0, "conduction": 3.19}, "amorphous HfO₂": {"valence": -0.44, "conduction": 5.92}}, "TASK": {"amorphous In₃GaZn₂O₈": {"valence": 0.0, "conduction": 2.07}, "amorphous HfO₂": {"valence": -0.56, "conduction": 4.76}}, "r²SCAN": {"amorphous In₃GaZn₂O₈": {"valence": 0.0, "conduction": 1.18}, "amorphous HfO₂": {"valence": -0.48, "conduction": 3.96}}}, "lowest held charges as the Fermi level rises through the gap of amorphous In₃GaZn₂O₈": {"HSE06": ["+3"], "HISS": ["+3", "+1"], "TASK": ["+3", "+1"], "r²SCAN": ["+3"]}, "charge_transition_levels": [{"charges": "+3/+2", "eV": {"HISS": 3.46, "TASK": 1.94, "r²SCAN": 1.87}, "against amorphous In₃GaZn₂O₈": {"over the conduction edge": ["HSE06", "HISS", "r²SCAN"], "in the gap": ["TASK"]}, "in_HSE06": {"both_charges_can_be_the_lowest": false, "mass_weighted_distortion_angstrom_root_u": 15.5, "note": "The two charges differ in their bonds, so the distortion and any relaxation energy include that rebonding, which may have a barrier.", "from the edges of amorphous In₃GaZn₂O₈, eV": {"over_valence": 2.81, "under_conduction": -0.54}, "from the edges of amorphous HfO₂, eV": {"over_valence": 3.2, "under_conduction": 2.36}, "at the fixed atoms of charge +2": {"vertical_level_eV": 0.59, "relaxation_energy_eV": 2.22}, "eV in a cell of twice the area": 2.82}}, {"charges": "+3/+1", "eV": {"HISS": 2.91, "TASK": 1.56, "r²SCAN": 1.44}, "against amorphous In₃GaZn₂O₈": {"over the conduction edge": ["HSE06", "r²SCAN"], "in the gap": ["HISS", "TASK"]}, "in_HSE06": {"both_charges_can_be_the_lowest": true, "mass_weighted_distortion_angstrom_root_u": 18.1, "note": "The two charges differ in their bonds, so the distortion and any relaxation energy include that rebonding, which may have a barrier.", "from the edges of amorphous In₃GaZn₂O₈, eV": {"over_valence": 2.3, "under_conduction": -0.04}, "from the edges of amorphous HfO₂, eV": {"over_valence": 2.69, "under_conduction": 2.86}, "eV in a cell of twice the area": 2.32}}, {"charges": "+2/+1", "eV": {"TASK": 1.18, "r²SCAN": 1.02}, "against amorphous In₃GaZn₂O₈": {"in the gap": ["HSE06", "HISS", "TASK", "r²SCAN"]}, "in_HSE06": {"both_charges_can_be_the_lowest": false, "mass_weighted_distortion_angstrom_root_u": 5.8, "note": "The two charges differ in their bonds, so the distortion and any relaxation energy include that rebonding, which may have a barrier.", "from the edges of amorphous In₃GaZn₂O₈, eV": {"under_conduction": 0.46}, "from the edges of amorphous HfO₂, eV": {"over_valence": 2.19, "under_conduction": 3.36}, "at the fixed atoms of charge +2": {"vertical_level_eV": 2.64, "relaxation_energy_eV": 0.84}, "at the fixed atoms of charge +1": {"vertical_level_eV": 0.82, "relaxation_energy_eV": 0.98}, "eV in a cell of twice the area": 1.82}}], "U = E(q+1) + E(q−1) − 2E(q), in eV, by q": {"+2": {"TASK": -0.76, "r²SCAN": -0.85}}, "charges_tried_and_not_held": {"r²SCAN": {"0": "an electron lay in the stack's own empty states, wholly or in part"}}, "agreement_of_the_functionals": {"formation_energies_of_one_sign": "3 of 3"}, "run_times": ["r²SCAN relaxation in our DFT code, 15 runs (260 to 261 atoms): 135 to 1,122 s each on 16 vCPUs (AMD EPYC, Intel Xeon, Intel Xeon 6975P-C).", "search of the defect's forms with the learned potential PET-MAD, 2 runs (261 atoms): 493 to 525 s each on 16 vCPUs (AMD EPYC).", "r²SCAN single point with a search for lower states in our DFT code (260 atoms): 209 s on 32 vCPUs (AMD EPYC).", "r²SCAN rough single points on the proposed forms in our DFT code, 7 runs (261 atoms): 125 to 295 s each on 16 vCPUs (AMD EPYC, AMD EPYC 9755, Intel Xeon 6975P-C).", "relaxations with a learned potential, and not DFT, 5 runs (261 atoms): 7 to 22 s each on one shared H100.", "r²SCAN single point with a search for lower states in our DFT code, 3 runs (261 atoms): 18 to 22 s each on one H100.", "r²SCAN relaxation in our DFT code, 11 runs (260 to 261 atoms): 14 to 38 s each on one H100.", "HSE06 relaxation in our DFT code (260 atoms): 35 s on one H200.", "HSE06 single point with a search for lower states in our DFT code (260 atoms): 1,199 s on 32 vCPUs (AMD EPYC).", "HSE06 relaxation in our DFT code, 9 runs (261 to 521 atoms): 24 to 159 s each on one H100.", "HSE06 single point with a search for lower states in our DFT code, 6 runs (261 atoms): 66 to 127 s each on one H100.", "HISS single point with a search for lower states in our DFT code, 3 runs (261 atoms): 81 to 93 s each on one H100.", "HISS single point with a search for lower states in our DFT code (260 atoms): 1,479 s on 32 vCPUs (AMD EPYC).", "TASK single point with a search for lower states in our DFT code, 3 runs (261 atoms): 21 to 33 s each on one H100.", "TASK single point with a search for lower states in our DFT code (260 atoms): 177 s on 32 vCPUs (AMD EPYC)."]}